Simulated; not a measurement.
{"conductor": "RhAl (CsCl type)", "grain_boundary": "asymmetric 21.8° boundary (1 -5 3)/(1 -17 5) (Σ21)", "series": ["Asymmetric high-angle grain boundaries in RhAl (CsCl type)", "The asymmetric 21.8° boundary (1 -5 3)/(1 -17 5) (Σ21) in cubic conductors"], "method_of_the_energies": "Plane-wave PAW DFT in our DFT code, at 0 K, without vibrations or spin–orbit coupling. The periodic cell has 364 atoms, and two boundaries about 16 Å apart, which an inversion makes alike. r²SCAN relaxed its atoms (to 0.015 eV/Å, on a coarser mesh, and without the program's test for saddles) and its third vector. The energies are single points on a mesh of 16 k-points in the whole zone, in a single layer along the normal, with a Gaussian smearing of 0.15 eV extrapolated to none, and with the search for lower electronic states on. Those in PBEsol and RPBE are on r²SCAN's structures, scaled evenly to each method's own bulk volume. The plane waves fade out smoothly around 450 eV in r²SCAN, 450 eV in PBEsol and 450 eV in RPBE. The boundary's energy is the excess over the perfect crystal, on the same k-points in the plane, so that much of their error cancels.", "method_of_the_resistance": "Landauer transmission at zero bias between two semi-infinite perfect crystals, from plane-wave PAW DFT in our DFT code, in r²SCAN, PBEsol and LAK (the meta-GGA of Lebeda, Aschebrock and Kümmel), all on one structure. The junction's potential comes from a slab of 543 atoms, with about 15 Å or more of each crystal, k-points that span 38 Å or more, a Gaussian smearing of 0.1 eV and no search for lower electronic states. Each crystal's potential comes from a bulk run of its own. The plane waves fade out smoothly around 450 eV in r²SCAN, 360 eV in PBEsol and 570 eV in LAK. The conductance per area, G, is averaged over the electrons' energies at 300 K, with the atoms at rest, and is summed over 42 inequivalent k-points in r²SCAN, on a fixed mesh of 10×8. With G₁ and G₂ the perfect crystals' ballistic conductances, the specific resistance is 1/G − (1/G₁ + 1/G₂)/2, a formula that takes the arriving electrons' directions to be randomised. 1 fΩ m² is 10⁻¹⁵ Ω m². The junction is one boundary of the periodic cell, cut midway to the next on each side, and not relaxed again. The program's second, refined self-consistent run was left out.", "structure_found_by": "Learned potentials only proposed the structures. 4 independent searches, and one more from their best, made 8,960 trials on the learned NEP89 and PET-MAD-XS, many with annealing, that varied the grains' slide and the boundary's number of atoms, and exchanged unlike atoms, at the crystal's own composition. The learned PET-MAD ranked the best, and another learned potential annealed the lowest again. r²SCAN relaxed 14 candidates, and this is the lowest that ended soundly, as the relaxation's mesh ranked them. No larger repeat was tried, and the search kept the boundary to a layer about 10 Å thick.", "tests": "These tests began from our usual meshes, which have a single layer of k-points along the normal. We tested one randomly drawn high-angle boundary in each of nine conductors, in r²SCAN. Grains about 1.7 times as thick changed the energy by at most 3%. Outside MoSi2, they changed the resistance by 4% in Cu and by under 2% in the rest. In six, 18 Å of each crystal in place of 11, and a finer sum over k-points, each changed the resistance by under 1%. MoSi2's changed by 7% with a longer slab and by 2% with a finer sum. Searches twice as long, from other seeds, changed the energy by at most 1.9% for eight boundaries in elemental metals and eight in compounds, but two of their resistances by 5 and 9%. For one boundary each in CoAl, RhAl, IrAl, NiSi and NiSi2, 22 Å of each crystal in place of 15 changed the resistance by at most 0.4%, though a crystal's potential had strayed by up to 0.5 eV. On 15 ordered grain boundaries in 11 conductors, 25 Å of each crystal in the slab changed the resistance by at most 0.5%. As a second code, SIESTA with TBtrans repeated 21 of our smaller general boundaries and faults in PBEsol, on the same structures and by the same formula. Of those, 9 had guests, and all were drawn at random. Our DFT code's whole resistance differed from SIESTA's by a median 0.9%, and by at most 19%.", "lab_check": "We found no usable measurement of the resistance of a boundary or fault in such a compound. On elemental metals' clean boundaries this method missed its lab check, as in earlier studies, since real polycrystals resisted up to several times as much. These energies haven't been compared with measurements.", "geometry": {"chosen": "At random, from the boundaries with unlike planes on the two sides that fit a small periodic cell, are turned by over 15° and lie over 10° from a symmetric one, leaving out those near Σ3 to Σ11. It stands for a general boundary, but isn't a draw from a real film's.", "lower grain": {"plane": "(1 -5 3)", "along_x": "[-1 -2 -3]"}, "upper grain": {"plane": "(1 -17 5)", "along_x": "[-2 -1 -3]"}, "disorientation_deg": 21.8, "that_smallest_equivalent_rotation's_axis_from_the_boundary's_normal_deg": 47, "sigma": 21, "largest_strain_of_either_grain_in_the_plane_percent": 0.0, "r²SCAN_lattice_constants_A": [2.979, 2.979, 2.979]}, "energy_J_m2": {"r²SCAN": 1.75, "PBEsol": 1.7, "RPBE": 1.48}, "resistance": {"r²SCAN": {"specific_resistance_fOhm_m2": 3.12, "conductance_per_fOhm_m2": 0.1853, "perfect_crystal's_ballistic_conductance_per_fOhm_m2": {"lower grain": 0.427, "upper grain": 0.453}, "percent_of_channels_reflected": {"lower grain": 56.6, "upper grain": 59.1}, "percent_that_must_reflect_for_want_of_a_channel_at_the_same_wavevector_of_this_cell": {"lower grain": 2.0, "upper grain": 7.0}, "change_in_the_resistance_on_every_other_k_point_percent": 0.8}, "PBEsol": {"specific_resistance_fOhm_m2": 3.01, "conductance_per_fOhm_m2": 0.1913, "perfect_crystal's_ballistic_conductance_per_fOhm_m2": {"lower grain": 0.437, "upper grain": 0.465}, "percent_of_channels_reflected": {"lower grain": 56.2, "upper grain": 58.8}, "percent_that_must_reflect_for_want_of_a_channel_at_the_same_wavevector_of_this_cell": {"lower grain": 2.0, "upper grain": 8.0}, "change_in_the_resistance_on_every_other_k_point_percent": -0.3}, "LAK": {"specific_resistance_fOhm_m2": 3.3, "conductance_per_fOhm_m2": 0.1767, "perfect_crystal's_ballistic_conductance_per_fOhm_m2": {"lower grain": 0.413, "upper grain": 0.437}, "percent_of_channels_reflected": {"lower grain": 57.2, "upper grain": 59.5}, "percent_that_must_reflect_for_want_of_a_channel_at_the_same_wavevector_of_this_cell": {"lower grain": 2.0, "upper grain": 7.0}, "change_in_the_resistance_on_every_other_k_point_percent": 2.1}}, "its_range_across_methods_as_percent_of_their_mean": 9.3, "resistivity_that_one_such_boundary_across_a_line_every_10_nm_would_add_uOhm_cm": {"r²SCAN": 31.2, "PBEsol": 30.1, "LAK": 33.0}, "resistance_over_that_of_a_wall_that_scatters_every_electron_at_random": {"r²SCAN": 1.4, "PBEsol": 1.4, "LAK": 1.4}, "copper_by_the_same_methods": {"of": "the same boundary", "specific_resistance_fOhm_m2": {"r²SCAN": 0.137, "PBEsol": 0.137, "LAK": 0.141}, "this_one's_over_that": {"r²SCAN": 23, "PBEsol": 22, "LAK": 23}}, "another_form_of_this_boundary": {"about": "In r²SCAN, the highest form on which one of the searches ended, as the relaxation's mesh ranked them.", "energy_J_m2": 1.75, "specific_resistance_fOhm_m2": 3.12}, "the_boundary": {"about": "In r²SCAN, against the perfect crystal with as many atoms. An atom is disturbed if its dozen or so nearest neighbours lie, as a root mean square, over 0.26 Å from their places on either side, where one of the wrong element counts as missing.", "repeat's_area_A2": 157.5, "excess_volume_A3_per_A2": 0.46, "disturbed_atoms_per_nm2": 41.3, "thickness_of_their_layer_A": 8.1, "change_in_pairs_within_2.78_A_per_nm2": {"Al–Al": 5.7, "Al–Rh": -28.6, "Rh–Rh": 2.5}, "shortest_distances_A": {"Al–Al": {"here": 2.58, "in_the_bulk": 2.98}, "Al–Rh": {"here": 2.36, "in_the_bulk": 2.58}, "Rh–Rh": {"here": 2.57, "in_the_bulk": 2.98}}, "roomiest_hole's_distance_to_its_atoms_A": {"here": 2.15, "in_the_bulk": 1.67}}, "structure": {"repeat_in_the_plane_A": [[11.1447, 0.0, 0.0], [5.5723, 14.1285, 0.0]], "lower_crystal": {"fills_the_heights_below_A": -0.126, "vectors_A": [[5.5723, 4.7095, 0.0], [-5.5724, 4.7095, 0.0], [-0.7961, 2.8257, 0.5035]], "atoms_A": [["Rh", 2.388, -0.942, 0.252], ["Al", 0.0, 0.0, 0.0]]}, "atoms_between_A": [["Al", 5.592, 4.691, -0.023], ["Al", 0.0, 0.0, 0.0], ["Al", 11.125, 9.437, 0.023], ["Rh", 7.962, 13.191, 0.234], ["Rh", 13.525, 8.484, 0.242], ["Rh", 7.976, 3.755, 0.269], ["Al", 4.786, 7.531, 0.464], ["Al", 10.345, 12.256, 0.526], ["Al", 10.352, 2.825, 0.546], ["Rh", 7.174, 6.59, 0.742], ["Rh", 12.715, 11.313, 0.751], ["Rh", 1.613, 1.877, 0.772], ["Al", 15.108, 10.378, 0.983], ["Al", 4.001, 0.93, 1.026], ["Al", 9.556, 5.646, 1.038], ["Rh", 6.373, 9.428, 1.214], ["Rh", 6.375, -0.007, 1.26], ["Rh", 11.95, 4.695, 1.283], ["Al", 3.214, 3.74, 1.514], ["Al", 14.323, 13.198, 1.517], ["Al", 8.762, 8.484, 1.517], ["Rh", 5.602, 12.255, 1.715], ["Rh", 5.599, 2.806, 1.733], ["Rh", 11.13, 7.543, 1.757], ["Al", 13.526, 6.582, 2.009], ["Al", 7.984, 11.321, 2.013], ["Al", 7.978, 1.865, 2.063], ["Rh", 4.813, 5.635, 2.222], ["Rh", 10.396, 0.949, 2.272], ["Rh", 10.335, 10.37, 2.283], ["Al", 12.698, 9.45, 2.535], ["Al", 1.644, 0.007, 2.542], ["Al", 7.206, 4.699, 2.543], ["Rh", 3.985, 8.464, 2.68], ["Rh", 9.592, 13.177, 2.799], ["Rh", 9.577, 3.754, 2.811], ["Al", 6.395, 7.551, 2.993], ["Al", 11.981, 2.812, 3.083], ["Al", 11.974, 12.224, 3.116], ["Rh", 14.321, 11.304, 3.178], ["Rh", 8.779, 6.603, 3.261], ["Rh", 3.252, 1.855, 3.3], ["Al", 5.592, 10.376, 3.44], ["Al", 5.652, 0.874, 3.57], ["Al", 11.134, 5.633, 3.577], ["Rh", 2.441, 4.674, 3.746], ["Rh", 7.971, 9.445, 3.747], ["Rh", 7.999, 0.007, 3.764], ["Al", 15.97, 13.165, 3.937], ["Al", 4.881, 3.719, 3.966], ["Al", 10.364, 8.5, 4.127], ["Rh", 12.686, 7.536, 4.184], ["Rh", 7.239, 12.268, 4.27], ["Rh", 7.234, 2.837, 4.304], ["Al", 4.027, 6.583, 4.4], ["Al", 9.577, 1.871, 4.625], ["Al", 9.608, 11.309, 4.669], ["Rh", 6.471, 5.708, 4.77], ["Rh", 0.888, 0.932, 4.808], ["Al", 14.245, 9.439, 4.866], ["Rh", 11.954, 10.369, 4.912], ["Al", 8.855, 4.703, 5.174], ["Rh", 5.538, 8.531, 5.178], ["Al", 8.835, 14.092, 5.185], ["Rh", 11.256, 3.728, 5.34], ["Rh", 11.33, 13.113, 5.421], ["Al", 7.939, 7.625, 5.521], ["Rh", 4.719, 11.265, 5.546], ["Al", 2.451, 2.788, 5.668], ["Rh", 4.963, 1.821, 5.77], ["Rh", 10.343, 6.614, 5.85], ["Al", 12.652, 5.647, 5.935], ["Al", 7.108, 10.423, 6.0], ["Rh", 4.136, 4.671, 6.085], ["Rh", 15.218, 13.95, 6.088], ["Al", 7.358, 0.936, 6.257], ["Rh", 9.513, 9.378, 6.355], ["Rh", 3.081, 7.45, 6.449], ["Al", 6.673, 3.996, 6.6], ["Al", 6.405, 13.125, 6.61], ["Al", 13.545, 12.012, 6.719], ["Rh", 8.731, 12.132, 6.92], ["Al", 5.461, 6.787, 6.946], ["Al", 11.93, 8.406, 6.97], ["Al", 10.954, 1.748, 7.034], ["Al", 4.06, 9.557, 7.254], ["Rh", 2.389, 0.975, 7.443], ["Al", 10.324, 13.951, 7.487], ["Al", 11.037, 10.97, 7.504], ["Rh", 9.498, 4.006, 7.582], ["Rh", 7.832, 6.382, 7.636], ["Al", 4.366, 2.828, 7.819], ["Rh", 6.4, 9.05, 7.919], ["Al", 3.073, 5.491, 8.052], ["Rh", 4.7, 11.804, 8.199], ["Al", 10.332, 6.29, 8.424], ["Rh", 8.629, 0.099, 8.432], ["Al", 11.858, 3.876, 8.435], ["Rh", 6.938, 2.449, 8.449], ["Rh", 5.442, 4.991, 8.703], ["Al", 8.735, 8.786, 8.718], ["Rh", 13.32, 10.107, 8.783], ["Al", 7.115, 11.433, 8.864], ["Rh", 3.98, 7.617, 8.98], ["Rh", 11.848, 12.67, 9.075], ["Al", 5.518, 13.944, 9.16], ["Al", 9.393, 2.257, 9.339], ["Al", 7.879, 4.645, 9.44], ["Rh", 4.589, 1.051, 9.503], ["Rh", 11.049, 8.504, 9.6], ["Rh", 2.981, 3.524, 9.62], ["Al", 6.342, 7.228, 9.664], ["Rh", 12.585, 6.011, 9.695], ["Rh", 9.472, 11.082, 9.763], ["Al", 4.708, 9.862, 9.843], ["Al", 14.186, 12.274, 9.979], ["Rh", 7.865, 13.598, 10.076], ["Rh", 11.817, 1.972, 10.205], ["Al", 7.019, 0.678, 10.229], ["Al", 5.466, 3.177, 10.44], ["Rh", 10.239, 4.46, 10.448], ["Rh", 8.684, 6.935, 10.52], ["Al", 13.397, 8.27, 10.629], ["Al", 3.873, 5.712, 10.635], ["Rh", 7.109, 9.489, 10.709], ["Al", 11.827, 10.739, 10.731], ["Rh", 5.486, 12.009, 10.955], ["Al", 10.246, 13.2, 10.979], ["Rh", 9.458, 0.388, 11.169], ["Al", 3.009, 1.62, 11.255], ["Rh", 7.859, 2.884, 11.324], ["Al", 12.59, 4.186, 11.425], ["Rh", 6.301, 5.392, 11.472], ["Al", 11.035, 6.717, 11.485], ["Al", 9.499, 9.198, 11.537], ["Rh", 4.722, 7.937, 11.674], ["Al", 7.899, 11.707, 11.742], ["Rh", 14.238, 10.432, 11.784], ["Rh", 12.651, 12.929, 11.975], ["Al", 0.73, 0.075, 11.977], ["Al", 10.281, 2.572, 12.163], ["Rh", 5.493, 1.319, 12.216], ["Al", 8.682, 5.095, 12.346], ["Rh", 3.897, 3.84, 12.381], ["Al", 7.11, 7.62, 12.483], ["Rh", 13.446, 6.384, 12.51], ["Rh", 11.856, 8.888, 12.605], ["Al", 5.514, 10.133, 12.672], ["Rh", 10.268, 11.367, 12.747], ["Al", 15.05, 12.63, 12.862], ["Rh", 8.682, 13.878, 12.98], ["Al", 7.884, 1.002, 13.065], ["Rh", 1.499, 2.275, 13.159], ["Al", 6.292, 3.521, 13.248], ["Rh", 11.048, 4.793, 13.31], ["Al", 4.71, 6.05, 13.396], ["Rh", 9.473, 7.309, 13.417], ["Al", 14.259, 8.566, 13.538], ["Rh", 7.898, 9.815, 13.572], ["Al", 12.66, 11.064, 13.697], ["Rh", 6.301, 12.323, 13.781], ["Al", 11.069, 13.56, 13.887], ["Rh", 10.279, 0.704, 13.982], ["Al", 3.902, 1.949, 14.087], ["Rh", 8.683, 3.212, 14.15], ["Al", 2.308, 4.484, 14.241], ["Rh", 7.101, 5.731, 14.305], ["Al", 11.861, 6.999, 14.373], ["Rh", 5.518, 8.249, 14.474], ["Al", 10.276, 9.502, 14.512], ["Rh", 15.06, 10.757, 14.639], ["Al", 8.685, 12.003, 14.691], ["Rh", 13.465, 13.262, 14.828], ["Al", 1.519, 0.387, 14.891], ["Rh", 6.305, 1.645, 15.026], ["Al", 11.061, 2.902, 15.069], ["Rh", 4.718, 4.161, 15.189], ["Al", 9.474, 5.42, 15.222], ["Rh", 3.126, 6.677, 15.327], ["Al", 7.893, 7.94, 15.367], ["Rh", 12.674, 9.189, 15.47], ["Al", 6.308, 10.447, 15.537], ["Rh", 11.076, 11.698, 15.629], ["Al", 15.856, 12.953, 15.732]], "upper_crystal": {"fills_the_heights_above_A": 15.774, "vectors_A": [[-11.1447, 0.0, 0.0], [5.5724, -14.1285, 0.0], [-1.5921, 2.5117, 0.1678]], "atoms_A": [["Rh", 1.527, -1.489, 16.655], ["Al", -0.861, -1.175, 15.732]]}}, "run_times": ["r²SCAN relaxation of the bulk, in our DFT code (2 atoms): 7 s on 16 vCPUs (AMD EPYC).", "search for the boundary's low forms, on the learned potentials NEP89, PET-MAD-XS and PET-MAD, 5 runs: 8,726 to 8,905 s each on 32 vCPUs (AMD EPYC).", "anneals by molecular dynamics, and relaxations with a learned potential, and not DFT, 3 runs (372 to 388 atoms): 624 to 930 s each on one shared H100.", "r²SCAN relaxation of a form of the boundary, in our DFT code, 14 runs (360 to 388 atoms): 122 to 533 s each on 32 vCPUs (AMD EPYC, AMD EPYC 9755, Intel Xeon).", "r²SCAN single points of the grains' perfect crystals, in our DFT code, 2 runs (2 atoms): 9 to 59 s each on 16 vCPUs (Intel Xeon, Intel Xeon 6975P-C).", "r²SCAN single point of the bicrystal, in our DFT code, 2 runs (364 to 366 atoms): 77 to 85 s each on one H100.", "PBEsol relaxation of the bulk, in our DFT code (2 atoms): 8 s on one H200.", "PBEsol single point of the bicrystal, in our DFT code (364 atoms): 35 s on one H100.", "PBEsol single points of the grains' perfect crystals, in our DFT code (2 atoms): 42 s on 16 vCPUs (AMD EPYC 9755).", "RPBE relaxation of the bulk, in our DFT code (2 atoms): 7 s on one H200.", "RPBE single point of the bicrystal, in our DFT code (364 atoms): 43 s on one H100.", "RPBE single points of the grains' perfect crystals, in our DFT code (2 atoms): 107 s on 16 vCPUs (Intel Xeon 6975P-C).", "r²SCAN transmission in our DFT code, 2 runs (543 to 544 atoms): 759 to 800 s each on one H100.", "PBEsol transmission in our DFT code (543 atoms): 393 s on one H100.", "LAK transmission in our DFT code (543 atoms): 1,135 s on one H100."]}